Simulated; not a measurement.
{"formula": "Cs2CdSn3Se8", "space_group": "P2_12_12_1", "property": "a calculation that gave no result", "of": "relaxed structure and ground state", "method": {"name": "SCAN", "program": "VASP 6.6.1", "in_general": "The crystal is relaxed with density functional theory in VASP, a plane-wave PAW code, using SCAN, a meta-GGA functional, with spin. DFT starts from a learned potential's guess (PET-MAD or PET-OMat) where that lies near the starting structure, and from the starting structure too where the guess goes far. A few collinear magnetic orders are tried wherever a moment survives, and the relaxation keeps the starting symmetry unless such an order lowers it. All this is at 0 K, for perfectly ordered crystals, without zero-point energy, spin–orbit coupling, a Hubbard U or long-range dispersion forces. VASP gives the energies, forces and stresses, and our own optimiser moves the atoms and the cell, with the stress corrected for the finite cutoff."}, "notes": ["Its times may leave out other runs that it had begun."], "structure": {"relaxed_in": null, "starting_structure": "a measured one from the Crystallography Open Database", "before_relaxation": {"space_group": "P2_12_12_1", "cell": {"a": 7.934, "b": 12.734, "c": 18.539}, "sites": [["Cs", "4a", 0.2448, 0.1832, 0.1571], ["Cs", "4a", 0.2498, 0.8736, 0.0512], ["Cd", "4a", 0.0209, 0.9972, 0.3468], ["Sn", "4a", 0.01, 0.4796, 0.6529], ["Sn", "4a", 0.2336, 0.427, 0.9847], ["Sn", "4a", 0.2373, 0.4468, 0.3217], ["Se", "4a", 0.0069, 0.115, 0.9499], ["Se", "4a", 0.0128, 0.1049, 0.7381], ["Se", "4a", 0.0255, 0.8781, 0.2302], ["Se", "4a", 0.0344, 0.8698, 0.4599], ["Se", "4a", 0.2333, 0.6292, 0.1587], ["Se", "4a", 0.2357, 0.6217, 0.9516], ["Se", "4a", 0.2375, 0.8613, 0.8516], ["Se", "4a", 0.241, 0.6423, 0.3559]]}}, "notes_on_the_results": {"notes": ["It was stopped before it finished."]}, "run_times": {"this_calculation": ["The learned potential PET-MAD, first guess at the structure, which DFT may not use (56 atoms): 19 s on 4 vCPUs (AMD EPYC).", "VASP, SCAN single point (56 atoms, 4 k-points, spin-polarised, light settings): 69 min on 16 vCPUs (AMD EPYC).", "The learned potential PET-OMat, finite-difference Hessian to precondition DFT's relaxation, 2 runs (56 atoms): 22 to 27 s each on 4 vCPUs (AMD EPYC).", "VASP, SCAN relaxation (56 atoms, 4 k-points, 5 steps): 5.2 h on 16 vCPUs (AMD EPYC).", "VASP, SCAN relaxation, unfinished (56 atoms, 4 k-points): 6.0 h on 16 vCPUs (AMD EPYC).", "Together these used 198 vCPU-hours."]}}